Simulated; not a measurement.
{"formula": "H5As3O10", "space_group": "P-1", "property": "lattice thermal conductivity", "of": {"temperature_K": 300}, "method": {"name": "harmonic phonons by finite displacements in r²SCAN+rVV10", "program": "Our DFT code for the forces and phonopy 4.13 for the interpolation, with our own scripts for the force constants and sums", "known_error": "In our tests of r²SCAN, 11 of 136 crystals with a measured structure had an imaginary mode, and in 7 crystals whose lowest mode was at 20i to 73i cm⁻¹, VASP's lay within 9 cm⁻¹ of it."}, "notes": ["The remaining notes are on the crystal's structure and ground state.", "The gap in r²SCAN+rVV10 is typically 20 to 30% too narrow, by our tests."], "caution": "Some of these results are doubtful; see the notes after them.", "values": {"conductivity_W_per_m_K": null}, "structure": {"cell": {"a": 4.666, "b": 5.645, "c": 7.128, "alpha": 100.49, "beta": 98.03, "gamma": 100.67}, "sites": [["H", "1a", 0, 0, 0], ["H", "2i", 0.2205, 0.6654, 0.8937], ["H", "2i", 0.439, 0.3009, 0.3293], ["As", "1f", 0.5, 0, 0.5], ["As", "2i", 0.1079, 0.2591, 0.7727], ["O", "2i", 0.0004, 0.794, 0.021], ["O", "2i", 0.1817, 0.735, 0.3979], ["O", "2i", 0.3228, 0.5515, 0.8169], ["O", "2i", 0.3341, 0.0633, 0.7229], ["O", "2i", 0.3096, 0.1986, 0.3945]], "relaxed_in": "r²SCAN+rVV10", "starting_structure": "a calculated one from the Materials Project"}, "ground_state": {"method": "r²SCAN+rVV10", "program": "our DFT code", "energy_above_hull_meV_per_atom": 0, "magnetic_order": "none"}, "notes_on_the_results": {"notes": ["No conductivity was calculated, since the Boltzmann equation needs every phonon to be real.", "There are imaginary modes at 7 of the 8 wavevectors that were calculated. The lowest calculated mode is 485i cm⁻¹ at Γ. It has 56% of its kinetic energy on H, 27% on O and 16% on As. H moves furthest. So the crystal would distort at 0 K, unless zero-point motion prevents it. Heat can make such a structure stable, which harmonic phonons can't show."]}, "run_times": {"this_property": ["Our DFT code, r²SCAN+rVV10 single point, 259 runs: from 5 s (18 atoms, 96 k-points) to 21 s (36 atoms, 48 k-points) on 16 vCPUs, summing to 59 min.", "Our DFT code, r²SCAN DFPT permittivity and Born charges with their ground state (18 atoms, 60 k-points, further k-points of its own for the field's response): 12 s on 16 vCPUs (AMD EPYC).", "phonopy, phonon spectrum and thermal properties from given force constants (18 atoms): 31 s on 4 vCPUs (Intel Xeon).", "phonopy, phonon density of states from given force constants (18 atoms): 12 s on 4 vCPUs (Intel Xeon).", "Together these used 16 vCPU-hours."]}}